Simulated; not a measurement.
{"formula": "EuZn2P2", "space_group": "P-3m1", "property": "relaxed structure and ground state", "method": {"name": "PBE+D3", "program": "dft", "in_general": "The crystal is relaxed with density functional theory in a plane-wave PAW code, using PBE+D3, with spin. That is PBE, a GGA functional, with the D3(BJ) correction for dispersion forces. DFT starts from a learned potential's guess (PET-MAD or PET-OMat) where that lies near the starting structure, and from the starting structure too where the guess goes far. A few collinear magnetic orders are tried wherever a moment survives, and the relaxation keeps the starting symmetry unless such an order lowers it. All this is at 0 K, for perfectly ordered crystals, without zero-point energy, spin–orbit coupling or a Hubbard U."}, "caution": "Some of these results are doubtful; see the notes after them.", "values": {"volume_Å3_per_atom": 18.91, "density_g_per_cm3": 6.05, "formation_energy_eV_per_atom": -0.765, "band_gap_eV": 0.0, "magnetic_order": "ferromagnetic", "net_spin_moment_μB_per_formula_unit": 7.0, "largest_atomic_spin_moment_μB": 6.69}, "structure": {"cell": {"a": 4.024, "c": 6.742}, "sites": [["Eu", "1a", 0, 0, 0], ["Zn", "2d", "1/3", "2/3", 0.3649], ["P", "2d", "1/3", "2/3", 0.7352]], "relaxed_in": "PBE+D3", "starting_structure": "a calculated one from the Materials Project", "before_relaxation": {"space_group": "P-3m1", "cell": {"a": 4.064, "c": 6.911}, "sites": [["Eu", "1a", 0, 0, 0], ["Zn", "2d", "1/3", "2/3", 0.3659], ["P", "2d", "1/3", "2/3", 0.7298]]}}, "notes_on_the_results": {"notes": ["Relaxed EuZn₂P₂: space group P-3m1, 5 atoms in the primitive cell, 18.91 Å³ per atom, 6.05 g/cm³", "Neighbours: Eu has 6 P at 2.93 Å and 6 Zn at 3.38 Å [EuP₆ octahedron, angles 87 to 93°]. Zn has 4 P (3 at 2.42 and 1 at 2.50 Å), 3 Zn at 2.95 Å and 3 Eu at 3.38 Å [ZnP₄ tetrahedron, angles 106 to 113°]. P has 4 Zn (3 at 2.42 and 1 at 2.50 Å) and 3 Eu at 2.93 Å.", "Formation energy: −0.765 eV per atom, from bcc Eu (space group Im-3m, antiferromagnetic in PBE+D3), hcp Zn (space group P6_3/mmc) and black P (space group Cmce; measured enthalpies usually start from red P or else from white P, which lies higher).", "Magnetism: ferromagnetic, with a net moment of 7.00 μB per formula unit (μ₀M = 0.863 T). The moments within atomic spheres, whose radii are about 0.4 of each atom's shortest bond and so grow with it, are Eu 6.69 μB.", "This is the lowest state found from seven collinear starts. On the structure relaxed from parallel spins, rougher runs with fewer k-points give the states these energies in meV per Eu, by the share of Eu–Eu pairs that are opposed: parallel, 0; none at 4.02 Å, all at 6.74 Å and none at 6.97 Å, +7.9; 1/3 at 4.02 Å, none at 6.74 Å and 2/3 at 6.97 Å, +25; 2/3 at 4.02 Å, all at 6.74 Å and 2/3 at 6.97 Å, +34. With each relaxed and with the full k-points, the best other state lies 7.2 meV per Eu higher. The list leaves out further states, from +35 up.", "Band gap (PBE+D3): none, as the valence and conduction bands overlap, by at least 0.43 eV. The density of states at the Fermi level, averaged over about 0.1 eV, is 0.21 per eV per atom. Its spin polarisation is 95%, in favour of the majority spin. It is on the verge of being a half-metal, and isn't counted as one: the minority spin has a gap of 0.87 eV, with the Fermi level within 0.05 eV of its upper edge. But PBE puts europium's filled 4f states too high, which often closes a gap, and makes what is said of the two spins unreliable. The electrons here nearly fill whole bands, so the real crystal may well be a semiconductor."], "on_the_method": {"caveats": ["The density of states at the Fermi level, averaged over about 0.1 eV, is 0.21 per eV per atom. Its spin polarisation is 95%, in favour of the majority spin. It is on the verge of being a half-metal, and isn't counted as one: the minority spin has a gap of 0.87 eV, with the Fermi level within 0.05 eV of its upper edge. But PBE puts europium's filled 4f states too high, which often closes a gap, and makes what is said of the two spins unreliable."]}}, "run_times": {"this_calculation": ["PBE+D3 single point, 8 runs (spin-polarised): from 4 s (5 atoms, 144 k-points) to 15 s (10 atoms, 588 k-points) on 4 vCPUs, summing to 83 s.", "PBE+D3 single point, 5 runs (spin-polarised, light settings): from 5 s (10 atoms, 288 k-points) to 13 s (20 atoms, 144 k-points) on 16 vCPUs, summing to 48 s.", "PBE+D3 relaxation (5 atoms, 450 k-points, spin-polarised, 6 steps): 11 s on 4 vCPUs (AMD EPYC).", "PBE+D3 relaxation (10 atoms, 588 k-points, spin-polarised, 4 steps): 10 s on 16 vCPUs (AMD EPYC).", "PBE+D3 single point with band energies, 2 runs (5 atoms, 1,176 k-points, spin-polarised): 8 s (bands at 274 k-points) and 13 s (bands at 916 k-points) on 16 vCPUs (AMD EPYC).", "PBE+D3 single point with band energies, 2 runs (5 atoms, 1,176 k-points, spin-polarised): 10 s (bands at 1 k-point) and 12 s (bands at 27 k-points) on 4 vCPUs (AMD EPYC).", "s-dftd3, D3 dispersion energies at several volumes (5 atoms): 1 s on 4 vCPUs (AMD EPYC).", "Together these used 29 vCPU-minutes."]}}